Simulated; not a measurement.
{"fragment": "Ni(C2H5)Cl", "formula": "NiC2H5Cl", "face": "NiAl(100)", "about": "Part of a network of reactions for the thermal atomic layer deposition of NiAl on itself. The slab was cut from the crystal at rev-vdW-DF2's lattice (a = 2.881 Å), and is 8.6 Å thick, with its lowest 57% of atoms held and Al outermost. In rev-vdW-DF2 its surface energy is 26% above that of the lowest face that was tried, (110), at chemical potentials midway between those of the film's equilibria with its two neighbouring solids. In rev-vdW-DF2's tests of this slab with Cl, CO and an adatom, a finer k-mesh than the energies' moved an energy of adsorption by up to 0.02 eV (1.4%), a wider cell (where the site was the same) by 0.007 eV (0.4%), and more held layers by 0.03 eV (1.9%), where the percentages are of those energies' mean size.", "method": "Plane-wave PAW DFT. rev-vdW-DF2 made the structures and vibrations, from starts that learned potentials proposed, and r²SCAN+rVV10, optB88-vdW and RPBE are single points on those structures. optB88-vdW is close kin to rev-vdW-DF2, so their agreement shows little, and RPBE has no dispersion, so it binds large fragments too weakly. A star marks what is adsorbed. Each fragment is alone in its cell on a clean face, where a film that grows is crowded and rough. Energies are electronic, with no zero-point energy unless they say so. The slab is Al48Ni36, with its lowest 48 atoms held, in a cell of 1.00 nm² by 25 Å, with a dipole correction. Its k-mesh is 2×2 shifted for structures and 3×3 shifted for energies, which are extrapolated from a Gaussian smearing of 0.2 eV. Each energy had a search for lower electronic states. rev-vdW-DF2's also tested for a magnet, and the other methods have spin only where it found one. Free molecules and solids were relaxed in rev-vdW-DF2 too, in cells and meshes of their own, and each method has one cutoff for them and the slab. Atoms count as bonded within 1.22 times the sum of their covalent radii plus 0.1 Å, and hollows of different stacking aren't told apart. Wavenumbers are with the slab held still, so by the reduced mass the stretch of a bond to one of its atoms is too low, by up to about half where that atom is much the lighter.", "search": "The learned potential PET-MAD relaxed 112 starts, which were made by docking it at random sites. It then tried 64 changes to the lowest. Another learned potential relaxed 144 more starts. DFT relaxed 5 of the proposed structures.", "known_errors": ["Against 9 binding energies of H, O and small molecules on Ru, Rh and Ir, derived from measurements, the mean absolute error was 0.33 eV (29% of the mean size) in rev-vdW-DF2, 0.49 (43%) in r²SCAN+rVV10, 0.33 (29%) in optB88-vdW and 0.29 (25%) in RPBE. In rev-vdW-DF2, all of them were too strong. RPBE's error is mostly that of NH₃ and two alkanes, which it binds too weakly or not at all. In rev-vdW-DF2, 7 differences between them of over 0.2 eV (0.61 on average) were 25% off, and 100% had the right sign. So rev-vdW-DF2 missed our pass mark (0.2 eV and 25%, with differences under 50% off and 85% right in sign). Trends between faces are barely tested. No measured case had a halogen, a precursor or a large ligand, or was on Mo or a compound.", "In all 26 whole reactions that were checked against tabulated enthalpies (of metal halides, carbonyls and RuO₄), all four methods put the way from the gaseous precursor to the film too far uphill, by a mean 1.6 to 1.9 eV a molecule (47% to 57% of the mean size). Their spread doesn't show this error, and how it's shared among the steps is unknown.", "A random 75 early fragments were searched again, about three times as hard and from another seed. In rev-vdW-DF2 that found a state over 0.1 eV lower (3% of a mean formation energy) in 6 of them, by at most 0.8 eV. The larger ones among them had had about 50 to 65 starts on PET-MAD, where later ones have 112."], "first_starts_that_became_something_else_on_PET-MAD": {"NiCl* + C2H5*": 1}, "formation_energy_eV": {"reaction": "Ni(solid) + 2 CH4(g) + HCl(g) → Ni(C2H5)Cl* + 2 H2(g)", "rev-vdW-DF2": -1.65, "r²SCAN+rVV10": -1.65, "optB88-vdW": -1.78, "RPBE": -0.7, "range": "1.08 eV, 75% of their mean size (0.13 eV without RPBE)", "signs": "agree"}, "in_rev-vdW-DF2": {"bonded": "Ni to 4 Al and 1 Ni; C to 1 Al; Cl to 1 Al", "bonds_to_the_slab_Å": {"Ni1–Al(s)": [2.37, 2.38, 2.38, 2.46], "Ni1–Ni(s)": [2.72], "C2–Al(s)": [2.1], "Cl9–Al(s)": [2.29]}, "own_bonds_Å": {"Ni1–C2": 2.22, "C2–H3": 1.11, "C2–H4": 1.13, "C2–C5": 1.53, "C5–H6": 1.1, "C5–H7": 1.1, "C5–H8": 1.1, "Ni1–Cl9": 2.35}, "bader_charge_e": -2.46, "bader_charges_e": {"Ni1": -1.07, "C2": -0.6, "H3": -0.01, "H4": -0.02, "C5": 0.02, "H6": -0.0, "H7": 0.01, "H8": -0.03, "Cl9": -0.75}, "work_function_eV": {"clean": 4.22, "with_it": 4.28}, "d_band_centre_of_the_bonded_atoms_when_clean_eV": -1.98, "largest_move_of_a_slab_atom_Å": 0.17, "poses_and_their_eV_above_it_on_the_structures_mesh": [["Ni to 4 Al and 1 Ni; C to 1 Al; Cl to 1 Al", 0.0], ["Ni to 4 Al and 1 Ni; C to 1 Al; Cl to 1 Al", 0.05], ["Ni to 4 Al and 1 Ni; C to 1 Al; Cl to 1 Al", 0.09], ["Ni to 4 Al and 1 Ni; C to 1 Al; Cl to 1 Al", 0.23], ["Ni to 4 Al and 1 Ni; Cl to 1 Al", 0.38]], "structure_Å": "Ni1 0.00 0.00 1.32; C2 -0.68 1.91 2.25; H3 -1.73 2.23 2.27; H4 -0.74 0.93 2.81; C5 0.20 2.87 3.05; H6 -0.06 2.87 4.12; H7 1.27 2.62 2.97; H8 0.07 3.90 2.69; Cl9 2.12 0.07 2.33; Ni(s) 0.06 0.06 -1.39; Al(s) -0.42 2.02 0.16; Al(s) 2.07 0.37 0.06; Al(s) -1.94 -0.44 0.03; Al(s) 0.37 -1.98 0.05"}, "run_times": ["a search for a fragment's poses with the learned potential PET-MAD (93 atoms): 633 s on 16 vCPUs (Intel Xeon).", "relaxations with a learned potential, and not DFT (93 atoms): 27 s on one shared H100.", "rev-vdW-DF2 relaxation of a slab, 6 runs (84 to 93 atoms): 53 to 622 s each on 16 vCPUs (AMD EPYC, Intel Xeon).", "rev-vdW-DF2 single point on a slab, with a search for lower electronic states, 3 runs (84 to 93 atoms): 25 to 516 s each on 16 vCPUs (AMD EPYC, Intel Xeon).", "r²SCAN+rVV10 single point on a slab, with a search for lower electronic states, 2 runs (84 to 93 atoms): 118 to 214 s each on 16 vCPUs (AMD EPYC, Intel Xeon).", "optB88-vdW single point on a slab, with a search for lower electronic states, 2 runs (84 to 93 atoms): 37 to 38 s each on 16 vCPUs (AMD EPYC).", "RPBE single point on a slab, with a search for lower electronic states, 2 runs (84 to 93 atoms): 38 to 58 s each on 16 vCPUs (Intel Xeon).", "rev-vdW-DF2 force constants of an adsorbate by finite differences in the DFT code, 2 runs (93 atoms): 259 to 679 s each on 16 vCPUs (AMD EPYC, Intel Xeon)."]}